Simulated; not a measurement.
{"formula": "BaZn2Ga3", "space_group": "P6/mmm", "property": "relaxed structure and formation energy", "method": {"name": "r²SCAN", "program": "dft", "known_error": "On alloys and other crystals with few anions or none in our tests, it missed measured formation enthalpies by 0.05 eV per atom and volumes by 1.5% on average. Its competing phases and elements may have used any of our builds. Put on one zero, their energies agreed within 0.13 meV per atom in nine of ten, but about one magnetic run in fifty ended in another state."}, "notes": ["A learned potential took the relaxation's first steps, and DFT finished it. No distortion of lower symmetry was looked for, except any that an order of spins or orbitals brings, so the crystal may be unstable against one.", "The hull is built from a list of measured and predicted phases of these elements, in the same method. Most of those were relaxed by a learned potential and then loosely by DFT, which in a few left the potential's cell as it was.", "The states at the Fermi level are averaged over about 0.1 eV.", "The formation energy is relative to bcc Ba, hcp Zn and α-Ga.", "Our list of phases has no other structure of this formula, so none was compared."], "values": {"formation_energy_eV_per_atom": -0.287, "energy_above_hull_meV_per_atom": 124, "cohesive_energy_eV_per_atom": 2.54, "band_gap_eV": 0.0, "states_at_fermi_level_per_eV_per_atom": 0.36, "unenhanced_sommerfeld_coefficient_mJ_per_K2_per_mol_of_atoms": 0.84, "density_g_per_cm3": 6.4, "volume_Å3_per_atom": 20.63, "magnetic_order": "none", "dimensions_of_bonding": 3, "is_polar": false, "nearest_neighbours_Å": {"Zn–Ga": 2.68, "Ba–Zn": 3.38}, "neighbours": {"Ba": "6 Zn at 3.38 Å, 12 Ga at 3.59 Å and 2 Ba at 4.16 Å", "Zn": "6 Ga at 2.68 Å, 3 Zn at 3.38 Å and 3 Ba at 3.38 Å", "Ga": "4 Zn at 2.68 Å, 4 Ga at 2.93 Å and 4 Ba at 3.59 Å [icosahedron]"}, "lowest_mixture_of_other_formulas": [{"formula": "BaGa4", "space_group": "I4/mmm", "share_of_atoms": 0.545, "formation_energy_eV_per_atom": -0.509, "structure_is_from": "the Materials Project"}, {"formula": "BaZn13", "space_group": "Fm-3c", "share_of_atoms": 0.359, "formation_energy_eV_per_atom": -0.216, "structure_is_from": "the Materials Project"}, {"formula": "BaGa2", "space_group": "P6/mmm", "share_of_atoms": 0.096, "formation_energy_eV_per_atom": -0.577, "structure_is_from": "the Materials Project"}], "energy_above_that_mixture_meV_per_atom": 124}, "structure": {"cell": {"a": 5.859, "c": 4.164}, "sites": [["Ba", "1a", 0, 0, 0], ["Zn", "2c", "1/3", "2/3", 0], ["Ga", "3g", 0.5, 0, 0.5]], "relaxed_in": "r²SCAN", "before_relaxation": {"source": "a calculated one from the Alexandria database", "space_group": "P6/mmm", "cell": {"a": 5.847, "c": 4.362}, "sites": [["Ba", "1a", 0, 0, 0], ["Zn", "2c", "1/3", "2/3", 0], ["Ga", "3g", 0.5, 0, 0.5]]}}, "notes_on_the_results": {"notes": ["No lower state came from starting with parallel spins."]}, "run_times": {"relaxation_and_ground_state": ["The learned potential PET-MAD, first guess at the structure, which DFT may not use (6 atoms): 11 s on 4 vCPUs (AMD EPYC).", "r²SCAN single point, 5 runs (6 atoms): from 8 s (324 k-points, light settings) to 15 s (324 k-points, spin-polarised, light settings) on 4 vCPUs (Intel Xeon), summing to 60 s.", "r²SCAN relaxation (6 atoms, 441 k-points, 5 steps): 14 s on 4 vCPUs (Intel Xeon).", "r²SCAN single point with band energies (6 atoms, 490 k-points, bands at 164 k-points): 15 s on 4 vCPUs (Intel Xeon).", "Together these used 6.7 vCPU-minutes."]}}